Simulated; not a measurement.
{"material": "W(110) on Mo₅Si₃(101) (W₅Si₃ structure)", "family": "metal films on silicides and a germanide", "design": {"metal": "W(110)", "substrate": "Mo5Si3(101)"}, "interface": "W(110) on Mo₅Si₃(101) (W₅Si₃ structure)", "metal_structure": "bcc", "model": "A clean film on a clean face, at 0 K. It is strained to a common cell with at least six of its atoms to a layer, and never to a smaller one or a multiple of that, even where the two lattices match, so it usually meets the face at many different sites. The work of adhesion is the work to part them, or twice the metal's surface energy if that is less. The contact angle follows from it by the Young–Dupré equation.", "method": "r²SCAN+rVV10 with PAW at 450 eV, in the DFT code. The learned potential PET-MAD searched for the face's reconstruction and the film's placing, and DFT relaxed the lowest that it found, with the ceramic's lower half held and the film's outer layers rigid. There is no dipole correction. Each material's crystal and surface energy, and an insulator's band edges, were calculated once beforehand, and aren't among this design's timed runs.", "check_against_measurements": {"summary": "No measurement of wetting was found for these crystals, so the values are unchecked. On insulating oxides and halides, the same method's changes were 0.73 J/m² off, against 0.84 for predicting none.", "properties": {}}, "known_limit": "The work to part is the strained film's, while the metal's surface energy is the unstrained one. The contact angle, the cap on the work of adhesion and any interface energy therefore mix the two, and may be biased where the strain changes the film's area by over 5%, as it does in this cell. The size of that bias wasn't calculated.", "work_of_adhesion_J_per_m2": 5.03, "work_to_part_J_per_m2": 5.03, "work_to_part_before_sides_relax_J_per_m2": 5.66, "work_to_part_by_PET_MAD_J_per_m2": 4.36, "given_back_as_sides_relax_J_per_m2": {"film": 0.29, "ceramic": 0.33}, "contact_angle_degrees": 73, "metal_surface_energy_J_per_m2": 3.91, "ceramic_surface_energy_mean_of_both_faces_J_per_m2": 2.74, "first_layer_above_highest_ceramic_atom_angstrom": 2.05, "first_layer_to_nearest_ceramic_atom": {"W–Mo": {"least_angstrom": 2.41, "mean_angstrom": 2.76, "film_atoms": 14, "film_atoms_near_the_least": 6, "near_means_within_angstrom": 0.35}, "W–Si": {"least_angstrom": 2.44, "mean_angstrom": 2.85, "film_atoms": 14, "film_atoms_near_the_least": 8, "near_means_within_angstrom": 0.35}}, "in_the_top_angstrom_of_a_cell_of_the_bare_face": "4 Mo and 3 Si", "area_angstrom2": 103.9, "film_principal_strains": [0.0555, -0.0049], "angle_as_laid_between_film_shortest_in_plane_bond_and_face_shortest_repeat_degrees": 20.8, "k_mesh": [4, 2, 1], "crystals": ["Mo₅Si₃ is indexed in I4/mcm, with a = 9.626 Å, c = 4.884 Å, as DFT relaxed it. It started from the Crystallography Open Database's entry 1537674, which PET-MAD relaxed first."], "structure_relaxed_by_PET_MAD": {"cell_angstrom": [[7.231, 0.0, 0.0], [-1.649, 14.369, 0.0], [0.0, 0.0, 26.96]], "elements": ["Mo", "Mo", "Si", "Si", "Mo", "Mo", "Mo", "Mo", "Si", "Si", "Mo", "Mo", "Si", "Si", "Mo", "Mo", "Mo", "Mo", "Si", "Si", "Mo", "Mo", "Mo", "Mo", "Si", "Si", "Mo", "Mo", "Si", "Si", "Mo", "Mo", "Mo", "Mo", "Si", "Si", "Mo", "Mo", "Mo", "Mo", "Si", "Si", "Mo", "Mo", "Si", "Si", "Mo", "Mo", "Mo", "Mo", "Si", "Si", "Mo", "Mo", "Mo", "Mo", "Si", "Si", "Mo", "Mo", "Si", "Si", "Mo", "Mo", "W", "W", "W", "W", "W", "W", "W", "W", "W", "W", "W", "W", "W", "W", "W", "W", "W", "W", "W", "W", "W", "W", "W", "W", "W", "W", "W", "W", "W", "W", "W", "W", "W", "W", "W", "W", "W", "W", "W", "W", "W", "W", "W", "W", "W", "W", "W", "W", "W", "W", "W", "W", "W", "W", "W", "W"], "positions_angstrom": [[0.215, 2.797, 5.5], [-0.61, 9.981, 5.5], [3.582, 5.387, 5.701], [2.758, 12.571, 5.701], [5.658, 6.907, 6.023], [4.833, 14.091, 6.023], [1.06, 5.315, 5.846], [0.235, 12.499, 5.846], [5.086, 1.884, 5.702], [4.262, 9.068, 5.702], [2.802, 2.996, 6.24], [1.978, 10.18, 6.24], [1.584, 0.743, 6.118], [0.76, 7.928, 6.118], [5.663, 4.274, 6.687], [4.839, 11.458, 6.687], [3.82, 0.226, 7.247], [2.996, 7.41, 7.247], [0.738, 3.684, 7.829], [-0.086, 10.868, 7.829], [6.723, 1.484, 7.934], [5.898, 8.668, 7.934], [0.332, 6.184, 8.036], [-0.492, 13.368, 8.036], [4.383, 2.569, 8.097], [3.559, 9.754, 8.097], [2.993, 4.809, 8.265], [2.168, 11.994, 8.265], [4.981, 6.298, 8.513], [4.156, 13.482, 8.513], [2.007, 1.771, 8.852], [1.182, 8.956, 8.852], [5.88, 4.124, 9.524], [5.048, 11.314, 9.508], [2.058, 6.805, 9.903], [1.239, 13.973, 9.914], [4.891, 1.098, 10.145], [4.053, 8.301, 10.123], [-0.492, 6.886, 10.317], [-1.316, 14.093, 10.317], [3.56, 3.318, 10.336], [2.673, 10.521, 10.295], [1.234, 4.421, 10.387], [0.366, 11.594, 10.383], [-0.083, 2.176, 10.537], [-0.912, 9.346, 10.492], [4.031, 5.73, 11.003], [3.196, 12.896, 11.094], [2.203, 1.66, 11.64], [1.335, 8.851, 11.656], [6.184, 5.185, 12.162], [5.415, 12.364, 12.07], [5.07, 2.844, 12.478], [4.161, 10.177, 12.294], [6.752, 0.52, 12.662], [5.9, 7.651, 12.612], [2.947, 4.114, 12.728], [1.908, 11.309, 12.726], [1.364, 6.201, 12.591], [0.423, 13.369, 12.627], [4.152, 0.42, 12.699], [3.341, 7.85, 12.7], [0.537, 3.384, 12.732], [-0.518, 10.347, 12.768], [10.963, 15.141, 14.926], [8.244, 16.141, 14.574], [5.523, 17.074, 14.979], [10.095, 18.187, 14.881], [7.391, 19.168, 14.91], [4.722, 20.226, 14.78], [9.268, 21.142, 14.861], [6.52, 22.29, 14.708], [3.802, 23.331, 14.821], [8.378, 24.297, 14.734], [5.776, 25.48, 14.968], [3.041, 26.397, 14.7], [7.608, 27.448, 14.835], [6.453, 14.08, 14.888], [4.211, 13.536, 17.039], [8.728, 14.59, 16.998], [6.032, 15.594, 17.07], [10.517, 16.646, 17.063], [7.85, 17.636, 17.04], [5.146, 18.697, 17.059], [9.681, 19.71, 17.049], [6.969, 20.748, 17.023], [4.3, 21.759, 17.008], [8.813, 22.772, 16.98], [6.128, 23.802, 17.011], [3.419, 24.853, 16.986], [7.996, 25.864, 17.023], [5.261, 26.924, 17.065], [10.992, 15.091, 19.224], [8.292, 16.118, 19.224], [5.592, 17.144, 19.224], [10.123, 18.17, 19.224], [7.422, 19.197, 19.224], [4.722, 20.223, 19.224], [9.253, 21.249, 19.224], [6.552, 22.276, 19.224], [3.852, 23.302, 19.224], [8.383, 24.328, 19.224], [5.682, 25.355, 19.224], [2.982, 26.381, 19.224], [7.513, 27.407, 19.224], [6.462, 14.065, 19.224], [4.196, 13.552, 21.46], [8.727, 14.578, 21.46], [6.027, 15.604, 21.46], [10.558, 16.631, 21.46], [7.857, 17.657, 21.46], [5.157, 18.683, 21.46], [9.688, 19.71, 21.46], [6.987, 20.736, 21.46], [4.287, 21.762, 21.46], [8.818, 22.789, 21.46], [6.117, 23.815, 21.46], [3.417, 24.841, 21.46], [7.948, 25.868, 21.46], [5.248, 26.894, 21.46]]}, "structure_relaxed_by_DFT": {"cell_angstrom": [[7.231, 0.0, 0.0], [-1.649, 14.369, 0.0], [0.0, 0.0, 26.96]], "elements": ["Mo", "Mo", "Si", "Si", "Mo", "Mo", "Mo", "Mo", "Si", "Si", "Mo", "Mo", "Si", "Si", "Mo", "Mo", "Mo", "Mo", "Si", "Si", "Mo", "Mo", "Mo", "Mo", "Si", "Si", "Mo", "Mo", "Si", "Si", "Mo", "Mo", "Mo", "Mo", "Si", "Si", "Mo", "Mo", "Mo", "Mo", "Si", "Si", "Mo", "Mo", "Si", "Si", "Mo", "Mo", "Mo", "Mo", "Si", "Si", "Mo", "Mo", "Mo", "Mo", "Si", "Si", "Mo", "Mo", "Si", "Si", "Mo", "Mo", "W", "W", "W", "W", "W", "W", "W", "W", "W", "W", "W", "W", "W", "W", "W", "W", "W", "W", "W", "W", "W", "W", "W", "W", "W", "W", "W", "W", "W", "W", "W", "W", "W", "W", "W", "W", "W", "W", "W", "W", "W", "W", "W", "W", "W", "W", "W", "W", "W", "W", "W", "W", "W", "W", "W", "W"], "positions_angstrom": [[0.215, 2.797, 5.5], [-0.61, 9.981, 5.5], [3.582, 5.387, 5.701], [2.758, 12.571, 5.701], [5.658, 6.907, 6.023], [4.833, 14.091, 6.023], [1.06, 5.315, 5.846], [0.235, 12.499, 5.846], [5.086, 1.884, 5.702], [4.262, 9.068, 5.702], [2.802, 2.996, 6.24], [1.978, 10.18, 6.24], [1.584, 0.743, 6.118], [0.76, 7.928, 6.118], [5.663, 4.274, 6.687], [4.839, 11.458, 6.687], [3.82, 0.226, 7.247], [2.996, 7.41, 7.247], [0.738, 3.684, 7.829], [-0.086, 10.868, 7.829], [6.723, 1.484, 7.934], [5.898, 8.668, 7.934], [0.332, 6.184, 8.036], [-0.492, 13.368, 8.036], [4.383, 2.569, 8.097], [3.559, 9.754, 8.097], [2.993, 4.809, 8.265], [2.168, 11.994, 8.265], [4.981, 6.298, 8.513], [4.156, 13.482, 8.513], [2.007, 1.771, 8.852], [1.182, 8.956, 8.852], [5.877, 4.103, 9.554], [5.051, 11.299, 9.542], [2.016, 6.816, 9.922], [1.247, 13.968, 9.878], [4.896, 1.101, 10.124], [4.027, 8.293, 10.119], [-0.528, 6.871, 10.312], [-1.33, 14.061, 10.321], [3.566, 3.312, 10.326], [2.656, 10.5, 10.288], [1.237, 4.408, 10.385], [0.337, 11.583, 10.406], [-0.066, 2.15, 10.508], [-0.931, 9.316, 10.489], [3.975, 5.701, 10.998], [3.215, 12.844, 11.07], [2.248, 1.635, 11.622], [1.317, 8.837, 11.675], [6.164, 5.174, 12.114], [5.408, 12.437, 12.235], [5.041, 2.866, 12.509], [4.136, 10.178, 12.298], [6.832, 0.642, 12.679], [5.845, 7.64, 12.602], [2.897, 4.085, 12.729], [1.847, 11.279, 12.736], [1.324, 6.172, 12.568], [0.51, 13.416, 12.483], [4.222, 0.407, 12.681], [3.295, 7.837, 12.723], [0.483, 3.352, 12.703], [-0.607, 10.302, 12.764], [10.81, 15.051, 14.941], [8.062, 16.025, 14.516], [5.392, 16.977, 14.943], [9.949, 18.097, 14.908], [7.26, 19.08, 14.889], [4.588, 20.119, 14.73], [9.146, 21.069, 14.867], [6.378, 22.21, 14.706], [3.639, 23.249, 14.805], [8.205, 24.206, 14.742], [5.618, 25.382, 14.978], [2.81, 26.275, 14.72], [7.42, 27.378, 14.819], [6.246, 13.92, 14.848], [4.038, 13.445, 17.02], [8.557, 14.503, 16.979], [5.889, 15.488, 17.024], [10.361, 16.553, 17.041], [7.694, 17.539, 17.008], [4.995, 18.609, 17.028], [9.527, 19.624, 17.038], [6.819, 20.661, 16.996], [4.152, 21.668, 16.979], [8.658, 22.684, 16.973], [5.962, 23.699, 16.996], [3.252, 24.762, 16.969], [7.832, 25.773, 17.008], [5.091, 26.83, 17.039], [10.836, 15.001, 19.2], [8.136, 16.027, 19.2], [5.435, 17.054, 19.2], [9.966, 18.08, 19.2], [7.266, 19.106, 19.2], [4.565, 20.133, 19.2], [9.096, 21.159, 19.2], [6.396, 22.185, 19.2], [3.695, 23.212, 19.2], [8.226, 24.238, 19.2], [5.526, 25.264, 19.2], [2.825, 26.291, 19.2], [7.356, 27.317, 19.2], [6.305, 13.975, 19.2], [4.04, 13.462, 21.435], [8.57, 14.488, 21.435], [5.87, 15.514, 21.435], [10.401, 16.54, 21.435], [7.701, 17.567, 21.435], [5.0, 18.593, 21.435], [9.531, 19.619, 21.435], [6.831, 20.646, 21.435], [4.13, 21.672, 21.435], [8.661, 22.698, 21.435], [5.961, 23.725, 21.435], [3.26, 24.751, 21.435], [7.791, 25.777, 21.435], [5.091, 26.804, 21.435]]}, "run_times": ["search of a film's placings with PET-MAD (120 atoms): 114 s on 16 vCPUs (AMD EPYC).", "r²SCAN+rVV10 relaxation of a slab, 5 runs (56 to 120 atoms): 62 to 552 s each on 16 vCPUs (AMD EPYC)."]}